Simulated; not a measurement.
{"formula": "Zn3N2", "space_group": "Ia-3", "property": "surface energy and band edges", "of": {"face": "(1 1 0)", "terminations": ["Zn2N, with Zn2N2 at 0.16 Å beneath it as cut", "Zn, with Zn2N at 0.18 Å beneath it as cut"]}, "method": {"name": "r²SCAN on a slab, with HSE06 for the band edges that are marked so", "program": "our DFT code", "known_error": "In our tests on ten faces, ionisation energies were on average 0.4 eV off in HSE06 and 0.8 in r²SCAN, and up to 1.1 and 1.7 too low (MgO), and seven faces' affinities 0.3 and 0.4 eV off on average, and up to 0.9 and 1.2; the surface energy is untested."}, "notes": ["The cut breaks 18.0 Zn–N (1.99 to 2.28 Å) bonds per nm², for the two new faces together.", "The slab's two sides differ, so its energy and stress are their means, and any pair of numbers is in the order of the terminations.", "The slab is bare and stoichiometric. A learned potential (PET-OMat) chose its cut and starting positions, from which r²SCAN relaxed it, with its middle held. A reconstruction may have been missed."], "caution": "Some of these results are doubtful; see the notes after them.", "structure": {"cell": {"a": 9.716}, "sites": [["Zn", "48e", 0.0997, 0.1484, 0.6234], ["N", "8a", 0, 0, 0], ["N", "24d", 0.2706, 0, 0.25]], "relaxed_in": "r²SCAN", "starting_structure": "a calculated one from the Materials Project", "slab": {"atoms": 120, "thickness_A": 20.6, "surface_cell": {"a": 8.41, "b": 8.41, "gamma": 109.5}}}, "values": {"mean_surface_energy_J_per_m2": 1.1, "ionisation_energy_eV": [4.16, 4.32], "electron_affinity_eV": [4.03, 4.19], "ionisation_energy_hse06_eV": [4.4, 4.58], "electron_affinity_hse06_eV": [3.48, 3.66], "mean_tensile_surface_stress_averaged_over_directions_N_per_m": 0.2, "outer_atoms_move_out_from_slab_middle_A": [{"Zn": {"least": -0.1, "greatest": 0.25}, "N": -0.01}, {"Zn": -0.19}]}, "ground_state": {"method": "r²SCAN", "program": "our DFT code", "energy_above_hull_meV_per_atom": 0, "magnetic_order": "none"}, "notes_on_the_results": {"notes": ["Relaxing moves Zn atoms by up to 1.1 Å, so the values are of a face that has rearranged, and may no longer end as it was cut.", "The remaining notes are on the crystal's structure and ground state.", "Only estimates put some other structures of this formula higher, so one may still be lower. They rest partly on a stored DFT result in ABINIT's r²SCAN, shifted by a fit to the scale of our DFT code's r²SCAN, and partly on a structure that a learned potential relaxed, and DFT didn't.", "In r²SCAN, a gap as narrow as this crystal's is often half the real one, or less."]}, "run_times": {"this_property": ["The learned potential PET-OMat, first guess at the structure, which DFT may not use (40 atoms): 9 s on 4 vCPUs (AMD EPYC).", "The learned potential PET-OMat, screening and relaxations of candidate slabs, 4 runs: from 1.7 min (at most 128 atoms, 1 face) to 6.8 min (at most 200 atoms, 6 faces) on 16 vCPUs, summing to 15 min.", "Our DFT code, r²SCAN relaxation in a fixed cell, 6 runs (cell with vacuum, 5 steps): from 51 s (80 atoms, 9 k-points) to 2.2 min (200 atoms, 9 k-points) on 16 vCPUs (AMD EPYC), summing to 8.5 min.", "Our DFT code, r²SCAN single point, 12 runs: from 12 s (40 atoms, 108 k-points) to 6.5 min (120 atoms, 49 k-points, cell with vacuum) on 16 vCPUs (AMD EPYC), summing to 20 min.", "Our DFT code, r²SCAN single point, 2 runs (40 atoms): 76 s (80 k-points) and 77 s (63 k-points) on 4 vCPUs (AMD EPYC).", "Our DFT code, r²SCAN single point with band energies, 3 runs (cell with vacuum): from 3.2 min (120 atoms, 16 k-points, bands at 20 k-points) to 4.0 min (240 atoms, 9 k-points, bands at 6 k-points) on 16 vCPUs (AMD EPYC), summing to 11 min.", "Our DFT code, r²SCAN single point with band energies, 2 runs (40 atoms, bands at 1 k-point): 18 s (32 k-points) and 22 s (4×4×4 k-mesh) on 4 vCPUs (AMD EPYC).", "Our DFT code, HSE06 single point (40 atoms, 32 k-points): 46 s on 16 vCPUs (AMD EPYC).", "Our DFT code, HSE06 single point with band energies (40 atoms, 32 k-points, bands at 2 k-points): 46 s on 32 vCPUs (AMD EPYC).", "Our DFT code, HSE06 single point, 2 runs (4 k-points, cell with vacuum): 1.9 min (80 atoms) and 4.2 min (120 atoms) on 16 vCPUs (AMD EPYC).", "Together these used 17 vCPU-hours.", "These runs were for 3 cuts of its faces together."]}}